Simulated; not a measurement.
{"formula": "Sr2InRhO5", "space_group": "Cmc2_1", "property": "electric field gradients and quadrupole couplings", "method": {"name": "r²SCAN", "program": "dft", "known_error": "In our tests on 74 crystals, 83 quadrupole couplings of various elements lay typically 10% from the measured ones, and within 25% four times in five, though small ones can be far off."}, "notes": ["The gradients are for atoms at rest. Vzz is the tensor's principal value of largest size. A coupling is the size of eQVzz/h, for the isotope's tabulated quadrupole moment Q (Stone, IAEA, INDC(NDS)-0833, 2021). A site's number counts its element's sites in the structure's order.", "Spin–orbit coupling is left out, which can move the gradients at and beside In. In our tests it moved some heavy elements' by next to nothing, and Bi's in Bi₂Se₃ by over half.", "The remaining notes are on the crystal's structure and ground state.", "The gap of an oxide of Zn, Cd, In or tetravalent Sn in r²SCAN is often half the real one."], "caution": "Some of these results are doubtful; see the notes after them.", "values": {"sites": {"Sr1": {"Vzz_1e21_V_per_m2": -12.3, "asymmetry": 0.44, "isotope": "87Sr", "quadrupole_coupling_size_MHz": 90.6, "highest_NQR_line_MHz": 14.9}, "Sr2": {"Vzz_1e21_V_per_m2": -5.13, "asymmetry": 0.31, "isotope": "87Sr", "quadrupole_coupling_size_MHz": 37.8, "highest_NQR_line_MHz": 6.26}, "In": {"Vzz_1e21_V_per_m2": -11.0, "asymmetry": 0.45, "Vzz_axis": "towards a neighbouring O", "isotope": "115In", "quadrupole_coupling_size_MHz": 206, "highest_NQR_line_MHz": 33.8}, "Rh": {"Vzz_1e21_V_per_m2": -5.0, "asymmetry": 0.58}, "O1": {"Vzz_1e21_V_per_m2": 4.12, "asymmetry": 0.85, "isotope": "17O", "quadrupole_coupling_size_MHz": 2.55, "highest_NQR_line_MHz": 0.691}, "O2": {"Vzz_1e21_V_per_m2": -11.7, "asymmetry": 0.6, "isotope": "17O", "quadrupole_coupling_size_MHz": 7.24, "highest_NQR_line_MHz": 2.05}, "O3": {"Vzz_1e21_V_per_m2": 6.72, "asymmetry": 0.95, "isotope": "17O", "quadrupole_coupling_size_MHz": 4.16, "highest_NQR_line_MHz": 1.11}, "O4": {"Vzz_1e21_V_per_m2": 11.7, "asymmetry": 0.05, "isotope": "17O", "quadrupole_coupling_size_MHz": 7.24, "highest_NQR_line_MHz": 2.17}, "O5": {"Vzz_1e21_V_per_m2": 7.13, "asymmetry": 0.19, "isotope": "17O", "quadrupole_coupling_size_MHz": 4.42, "highest_NQR_line_MHz": 1.32}}}, "structure": {"cell": {"a": 3.384, "b": 13.609, "c": 10.876}, "sites": [["Sr", "4a", 0, 0.0995, 0], ["Sr", "4a", 0, 0.1437, 0.3722], ["In", "4a", 0, 0.4598, 0.2123], ["Rh", "4a", 0, 0.2239, 0.6383], ["O", "4a", 0, 0.0739, 0.6096], ["O", "4a", 0, 0.2732, 0.0191], ["O", "4a", 0, 0.2999, 0.253], ["O", "4a", 0, 0.3795, 0.6714], ["O", "4a", 0, 0.5009, 0.3915]], "relaxed_in": "r²SCAN", "starting_structure": "a calculated one from the Alexandria database"}, "ground_state": {"method": "r²SCAN", "program": "dft", "energy_above_hull_meV_per_atom": 114, "magnetic_order": "none"}, "notes_on_the_results": {"notes": ["By Löwdin's projections, In's p orbital along the axis of Vzz holds 0.42 electrons, and the two across it 0.40 each on average. These counts move charge from anions to cations, so they compare only between sites with like neighbours, and to about 0.03 electron. In our tests an imbalance of under 0.2 electron followed the gradient poorly.", "Where the asymmetry is near 1, Vzz's sign and axis say little."]}, "run_times": {"this_property": ["r²SCAN single point with electric field gradients (18 atoms, 180 k-points): 41 s on 4 vCPUs (AMD EPYC).", "r²SCAN single point (18 atoms, 180 k-points): 52 s on 4 vCPUs (AMD EPYC).", "Together these used 6.2 vCPU-minutes."]}}